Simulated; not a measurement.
{"formula": "BaMo2O5(SeO3)2", "space_group": "Cmc2_1", "property": "Seebeck coefficient against doping and temperature", "of": {"carriers": "electrons"}, "method": {"name": "Boltzmann equation at a constant relaxation time, on r²SCAN's bands with spin–orbit coupling", "program": "The DFT code and BoltzTraP2 26.3.1", "known_error": "In our only tests with gaps over 1 eV in r²SCAN, on three oxides and TiCoSb, whose gaps reach 2.2 eV, it fell short of all 14 measured coefficients, typically by a third."}, "notes": ["BoltzTraP2 interpolated the bands from 35 k-points that symmetry leaves distinct, and misses further points near the edges by about 2 meV.", "Each mass is that of one parabolic band with as many electrons and the same conductivity or Seebeck coefficient.", "The values without an axis are for grains of all orientations side by side.", "While one sign of carrier conducts, the coefficient depends on how the relaxation time changes with energy, and not on its length. The second set of values has scattering in proportion to the density of states, which in doped crystals missed measurements by more, nearly always falling short, and sometimes had the wrong sign.", "The highest power factor is sought among the dopings of 10¹⁷ to 10²¹ per cm³ that give the coefficient the carriers' own sign, and leave the Fermi level within 0.5 eV of the gap.", "Doping only moves the Fermi level in the static crystal's bands, which is crude at 10²¹ per cm³. Phonon drag and polarons are left out, and whether the crystal can be so doped or so heated isn't calculated.", "The remaining notes are on the crystal's structure and ground state.", "The gap in r²SCAN is typically 20 to 30% too narrow, by our tests."], "structure": {"cell": {"a": 15.847, "b": 7.99, "c": 7.847}, "sites": [["Ba", "4a", 0, 0.2281, 0], ["Mo", "8b", 0.1082, 0.2661, 0.4886], ["Se", "8b", 0.2087, 0.0849, 0.1384], ["O", "4a", 0, 0.184, 0.4106], ["O", "8b", 0.0897, 0.2422, 0.7026], ["O", "8b", 0.0915, 0.4757, 0.4582], ["O", "8b", 0.1409, 0.2263, 0.2258], ["O", "8b", 0.1424, 0.0066, 0.9886], ["O", "8b", 0.2354, 0.2784, 0.5095]], "relaxed_in": "r²SCAN", "starting_structure": "a calculated one from the Materials Project"}, "values": {"net_doping_per_cm3": [1e+18, 1e+19, 1e+20, 1e+21], "seebeck_coefficient_microvolt_per_K": {"300 K": [-638, -440, -245, -74], "600 K": [-709, -511, -313, -116], "900 K": [-737, -538, -340, -137]}, "seebeck_coefficient_with_scattering_by_density_of_states_microvolt_per_K": {"300 K": [-573, -375, -183, -13], "600 K": [-658, -460, -262, -68], "900 K": [-699, -501, -302, -101]}, "seebeck_coefficient_by_axis_microvolt_per_K": {"a": {"300 K": [-637, -439, -245, -72], "600 K": [-708, -510, -312, -116], "900 K": [-737, -538, -340, -137]}, "b": {"300 K": [-634, -436, -242, -73], "600 K": [-708, -509, -312, -117], "900 K": [-736, -538, -339, -137]}, "c": {"300 K": [-641, -443, -250, -79], "600 K": [-712, -513, -315, -118], "900 K": [-737, -538, -340, -136]}}, "conductivity_over_relaxation_time_1e18_per_ohm_m_s": {"300 K": [0.0077, 0.077, 0.74, 4.9], "600 K": [0.0042, 0.042, 0.41, 3.0], "900 K": [0.0027, 0.026, 0.26, 2.1]}, "conductivity_over_relaxation_time_by_axis_1e18_per_ohm_m_s": {"a": {"300 K": [0.014, 0.14, 1.4, 9.1], "600 K": [0.0078, 0.078, 0.76, 5.6], "900 K": [0.0049, 0.049, 0.48, 3.9]}, "b": {"300 K": [0.0038, 0.038, 0.36, 2.3], "600 K": [0.002, 0.02, 0.2, 1.4], "900 K": [0.0013, 0.013, 0.12, 0.99]}, "c": {"300 K": [0.005, 0.049, 0.47, 3.3], "600 K": [0.0028, 0.028, 0.27, 2.0], "900 K": [0.0018, 0.018, 0.17, 1.4]}}, "fermi_level_above_the_conduction_band_bottom_eV": {"300 K": [-0.13, -0.07, -0.01, 0.08], "600 K": [-0.33, -0.21, -0.09, 0.04], "900 K": [-0.55, -0.38, -0.19, 0.0]}, "conductivity_mass_in_electron_masses": {"300 K": [3.6, 3.7, 3.8, 5.7], "600 K": [6.7, 6.7, 6.9, 9.2], "900 K": [11, 11, 11, 14]}, "seebeck_mass_in_electron_masses": {"300 K": [3.1, 3.1, 3.0, 2.5], "600 K": [2.7, 2.7, 2.6, 2.2], "900 K": [2.2, 2.2, 2.2, 1.8]}, "highest_power_factor_over_relaxation_time_1e10_W_per_m_K2_s": {"300 K": 5.1, "600 K": 5.6, "900 K": 4.7}, "doping_at_that_power_factor_per_cm3": {"300 K": 2e+20, "600 K": 4e+20, "900 K": 5e+20}, "seebeck_coefficient_at_that_power_factor_microvolt_per_K": {"300 K": -175, "600 K": -195, "900 K": -202}, "gap_of_these_bands_eV": 2.8}, "ground_state": {"method": "r²SCAN", "program": "dft", "energy_above_hull_meV_per_atom": 0, "magnetic_order": "none"}, "notes_on_the_results": {"notes": ["The bands have a gap of 2.80 eV, against a gap of 2.80 eV without spin–orbit coupling.", "Within 0.3 eV of their bottom, the conduction bands have minima at the zone-boundary point k = (1, 0, 0) (one valley) and at the zone-boundary point k = (1, 0, 0.5) (one valley, 0.11 eV higher). Here k is in the reciprocal axes of the conventional cell. Valleys with a barrier of under 15 meV between them count as one."]}, "run_times": {"this_property": ["r²SCAN+SOC single point with band energies, 2 runs (32 atoms, 16 k-points): 63 s (bands at 24 k-points) and 87 s (bands at 47 k-points) on 16 vCPUs.", "BoltzTraP2, band interpolation and Boltzmann transport (32 atoms, 56 bands, 35 irreducible k-points): 7 s on 4 vCPUs (Intel Xeon).", "BoltzTraP2, band interpolation and search for valleys (32 atoms, 56 bands, 35 irreducible k-points): 2 s on 4 vCPUs (Intel Xeon).", "Together these used 41 vCPU-minutes."]}}